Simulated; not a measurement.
{"formula": "Yb5Fe4Al17Si6", "space_group": "P4/mmm", "property": "Bader charges", "method": {"name": "r²SCAN, with Bader's analysis of the density", "program": "our DFT code", "known_error": "In our tests on over 100 crystals, our DFT code's and VASP's mean charges of an element differed by 0.01 e in the median, and by about 0.3 e at most, in perchlorates, where our DFT code's match a calculation with all the electrons."}, "notes": ["Sites are numbered by element in the order of the structure's list, and are given only where an element's atoms differ by 0.05 e or more.", "A Bader charge is not an oxidation state: in a salt it's usually smaller, and in an alloy it also counts how the atoms share the space.", "Our own script averages the atoms' charges, and gives any maximum of the density on a bond between two like atoms of a non-metal or metalloid to those atoms.", "Electrons between the atoms, as in an electride, count as an atom's unless the density has a maximum there.", "The values leave out spin–orbit coupling.", "The remaining notes are on the crystal's structure and ground state.", "r²SCAN binds trivalent Yb too weakly, by about 0.6 eV for each Yb atom beyond its usual error, and divalent YbCl₂ by 0.4, in our tests against measurement. It also puts Yb's filled 4f levels too high, which narrows the gap of a compound of divalent Yb or closes it. r²SCAN puts the magnetic metals Cr, Fe and Co too low in energy beside many of their compounds, so one that has been made can seem unstable, most of all where that element is among its competing phases.", "r²SCAN can give a metal moments that are too large, or that the real one lacks, and can choose the wrong order."], "caution": "Some of these results are doubtful; see the notes after them.", "structure": {"cell": {"a": 11.427, "c": 3.975}, "sites": [["Yb", "1a", 0, 0, 0], ["Yb", "4n", 0.2564, 0.5, 0], ["Fe", "4l", 0.2953, 0, 0], ["Al", "1d", 0.5, 0.5, 0.5], ["Al", "4j", 0.207, 0.207, 0], ["Al", "4k", 0.3326, 0.3326, 0.5], ["Al", "8q", 0.1138, 0.3713, 0.5], ["Si", "2f", 0, 0.5, 0], ["Si", "4m", 0.1796, 0, 0.5]], "relaxed_in": "r²SCAN", "starting_structure": "a calculated one from the Materials Project"}, "values": {"mean_charges_e": {"Yb": 1.19, "Fe": -2.13, "Al": null, "Si": -0.98}, "charges_of_unlike_sites_e": {"Yb1": 1.35, "Yb2": 1.15, "Si1": -1.25, "Si2": -0.84}, "mean_basin_volumes_Å3": {"Yb": 15.5, "Fe": 20.4, "Al": 13.7, "Si": 19.7}, "electrons_outside_the_atoms_per_formula_unit": null}, "ground_state": {"method": "r²SCAN", "program": "our DFT code", "energy_above_hull_meV_per_atom": 90, "magnetic_order": "antiferromagnetic", "kind_of_order_is_decided_in_this_method": false}, "notes_on_the_results": {"notes": ["The density has maxima away from the nuclei, whose 1.82 electrons per formula unit belong to no atom.", "Some are so faint that a small change of the density could remove them. Al has +0.60 e with them and about +0.50 without, so its charge is not settled.", "The remaining notes are on the crystal's structure and ground state.", "The magnetic order is undecided, since the lowest states are too close to rank with confidence.", "Spin–orbit coupling takes the ground state's density of states at the Fermi level from 0.39 to 0.53 per eV per atom."]}, "run_times": {"this_property": ["Our DFT code, r²SCAN single point with Bader charges (64 atoms, 90 k-points, spin-polarised): 7.1 min on 16 vCPUs (AMD EPYC)."]}}